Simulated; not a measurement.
{"formula": "CdP4", "space_group": "P2_1/c", "property": "an insulator's quasiparticle gap, as photoemission measures it", "method": {"name": "G₀W₀, starting from the crystal as relaxed in r²SCAN", "program": "dft", "settings": {"start": "r²SCAN"}, "as_run": ["G₀W₀ from r²SCAN, by the DFT code, on the structure that r²SCAN relaxed in the DFT code, with the screening's full dependence on frequency and without spin–orbit coupling or phonons."], "by_quantity": ["band gap, least direct gap: G₀W₀ from r²SCAN"], "in_general": "One step of many-body perturbation theory corrects a starting functional's band edges for screened exchange and correlation. Excitons, phonons and spin–orbit coupling, which usually lower absorption edges, are left out. Started from r²SCAN it averaged 0.1 eV above 24 simple solids' measured gaps, and started from HSE06 0.3, scattering by 0.2. From r²SCAN, shallow filled d levels left gaps too narrow, by 1.4 eV in CuCl and 0.5 in ZnO, probably partly because our basis is incomplete. The DFT code calculates the quasiparticle levels. Our own scripts extrapolate them in plane waves and k-points, interpolate the corrections onto the crystal's denser bands, and for heavy atoms may estimate spin–orbit coupling from its effect in r²SCAN."}, "notes": ["G₀W₀ from r²SCAN, by the DFT code, on the structure that r²SCAN relaxed in the DFT code, with the screening's full dependence on frequency and without spin–orbit coupling or phonons."], "caution": "Some of these results are doubtful; see the notes after them.", "values": {"band_gap_by_G₀W₀_from_r²SCAN_in_eV": 1.05, "least_direct_gap_by_G₀W₀_from_r²SCAN_in_eV": 1.2, "excess_of_the_least_direct_gap_over_the_band_gap_by_G₀W₀_from_r²SCAN_in_eV": 0.16}, "structure": {"cell": {"a": 5.29, "b": 5.176, "c": 7.662, "beta": 99.48}, "sites": [["Cd", "2a", 0, 0, 0], ["P", "4e", 0.2622, 0.2104, 0.7517], ["P", "4e", 0.3995, 0.602, 0.1002]], "relaxed_in": "r²SCAN", "starting_structure": "a measured one from the Crystallography Open Database"}, "notes_on_the_results": {"notes": ["Band gap by G₀W₀: 1.05 eV, indirect, from Γ to a point near k = (0.11, 0, −0.18). At their nearest, the two edges' k-points lie 0.18 Å⁻¹ apart. The least direct gap is 1.20 eV, at a point near k = (0.04, 0, −0.04). Here k is in the reciprocal axes of the conventional cell.", "In r²SCAN, G₀W₀'s two edge states lie 0.62 eV apart. With bare exact exchange in place of r²SCAN's exchange and correlation they would lie 5.5 eV apart, so screening takes back 4.5 eV. The quasiparticles' weights Z are 0.77 at the top and 0.78 at the bottom.", "Convergence: 72 k-points, with the screening and the empty bands cut off at 100 eV, give an unconverged 0.94 eV. Extrapolating the mesh, from 36 and 72 points, changes that by 0.00 eV. Extrapolating the basis, by runs with harder PAW files and cutoffs of up to 260 eV on a coarser mesh, and by a remainder that is fitted to higher cutoffs in small cells, changes it by +0.11 eV. An edge lies between the mesh's points, where the correction is interpolated. The numerical error is about ±0.06 eV, mostly from the basis.", "Spin–orbit coupling changes r²SCAN's gap by under 0.02 eV."], "on_the_method": {"caveats": ["An edge lies between the mesh's points, where the correction is interpolated. The numerical error is about ±0.06 eV, mostly from the basis."], "uncertainty_of_the_calculation": {"band gap": "0.06 eV"}}}, "run_times": {"this_calculation": ["G₀W₀@r²SCAN quasiparticle energies with their ground state, 3 runs (10 atoms): from 2.8 min (36 k-points, 510 bands, 100 eV screening cutoff) to 6.9 min (72 k-points, 510 bands, 100 eV screening cutoff) on 16 vCPUs, summing to 15 min.", "G₀W₀@r²SCAN quasiparticle energies with their ground state, 3 runs (10 atoms, 4 k-points): from 31 s (510 bands, 100 eV screening cutoff) to 2.0 min (1,036 bands, 165 eV screening cutoff) on 4 vCPUs, summing to 3.5 min.", "r²SCAN single point with band energies, 2 runs (10 atoms, 108 k-points): 6 s (bands at 3 k-points) and 12 s (bands at 35 k-points) on 4 vCPUs.", "r²SCAN+SOC single point with band energies (10 atoms, 72 k-points, with a search for the band edges over many further k-points): 2.8 min on 16 vCPUs (Intel Xeon).", "Together these used 5.0 vCPU-hours."]}}